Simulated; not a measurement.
{"formula": "Tl2Te", "space_group": "C2/c", "property": "a calculation that gave no result", "of": "relaxed structure and ground state", "method": {"name": "optB86b-vdW", "program": "VASP 6.6.1", "in_general": "The crystal is relaxed with density functional theory in VASP, a plane-wave PAW code, using optB86b-vdW, a nonlocal van der Waals functional, with spin. DFT starts from a learned potential's guess (PET-MAD or PET-OMat) where that lies near the starting structure, and from the starting structure too where the guess goes far. A few collinear magnetic orders are tried wherever a moment survives, and the relaxation keeps the starting symmetry unless such an order lowers it. All this is at 0 K, for perfectly ordered crystals, without zero-point energy, spin–orbit coupling or a Hubbard U. VASP gives the energies, forces and stresses, and our own optimiser moves the atoms and the cell, with the stress corrected for the finite cutoff."}, "notes": ["Its times may leave out other runs that it had begun."], "structure": {"relaxed_in": null, "starting_structure": "a measured one from the Crystallography Open Database", "before_relaxation": {"space_group": "C2/c", "cell": {"a": 15.662, "b": 8.987, "c": 31.196, "beta": 100.76}, "sites": [["Tl", "8f", 0.0086, 0.2388, 0.1425], ["Tl", "8f", 0.0395, 0.2594, 0.8078], ["Tl", "8f", 0.083, 0.0902, 0.5849], ["Tl", "8f", 0.083, 0.4103, 0.9298], ["Tl", "8f", 0.1055, 0.4425, 0.2383], ["Tl", "8f", 0.1348, 0.4749, 0.036], ["Tl", "8f", 0.1456, 0.0757, 0.0003], ["Tl", "8f", 0.1486, 0.0452, 0.695], ["Tl", "8f", 0.195, 0.0964, 0.3124], ["Tl", "8f", 0.2144, 0.2439, 0.4379], ["Tl", "8f", 0.2205, 0.2372, 0.1204], ["Te", "4e", 0, 0.0988, 0.25], ["Te", "8f", 0.0317, 0.2437, 0.4825], ["Te", "8f", 0.1048, 0.41, 0.6284], ["Te", "8f", 0.1131, 0.0634, 0.895], ["Te", "8f", 0.1584, 0.434, 0.3511], ["Te", "8f", 0.2307, 0.2498, 0.774]]}}, "notes_on_the_results": {"notes": ["It was stopped before it finished."]}, "run_times": {"this_calculation": ["The learned potential PET-MAD, first guess at the structure, which DFT may not use (66 atoms): 12 s on 4 vCPUs (Intel Xeon).", "VASP, optB86b-vdW single point, 2 runs (66 atoms, 4 k-points, spin-polarised, light settings): 24 to 74 min each on 32 vCPUs.", "The learned potential PET-OMat, finite-difference Hessian to precondition DFT's relaxation, 3 runs (66 atoms): 25 to 28 s each on 4 vCPUs, summing to 78 s.", "VASP, optB86b-vdW relaxation, 3 runs (66 atoms): from 71 min (4 k-points, 4 steps) to 4.1 h (9 k-points, 8 steps) on 32 vCPUs, summing to 7.9 h.", "VASP, optB86b-vdW single point with band energies, unfinished (66 atoms, 12 k-points): 10 h on 32 vCPUs (Intel Xeon).", "Together these used 626 vCPU-hours."]}}